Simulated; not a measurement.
{"formula": "Tl3ZnCl5", "space_group": "I4/mcm", "property": "phonon spectrum", "method": {"name": "harmonic phonons by finite displacements in r²SCAN+rVV10", "program": "Our DFT code for the forces and phonopy 4.13 for the interpolation, with our own scripts for the force constants and sums", "known_error": "In our tests of r²SCAN, 11 of 136 crystals with a measured structure had an imaginary mode, and in 7 crystals whose lowest mode was at 20i to 73i cm⁻¹, VASP's lay within 9 cm⁻¹ of it."}, "notes": ["The force constants are from frozen waves at 4 distinct wavevectors, on a superlattice that is at least 16 Å across.", "The LO–TO splitting is from Born charges and ε∞ found by perturbation theory in our DFT code with r²SCAN.", "The optical frequencies at Γ are without the shift of the longitudinal modes.", "The zone's boundary is listed only where a wave doubles the cell.", "The dispersion's lines are in the reciprocal axes of the conventional cell, and run from Γ up to the wave that doubles the primitive cell. A point with * is interpolated, which is least sure for the lowest branches, and can make a real mode imaginary. At ζ = 0 the longitudinal modes have their shift for that direction.", "A negative frequency is an imaginary one.", "Wavevectors q are in the reciprocal axes of the conventional cell.", "The vibrations are calculated without spin–orbit coupling, which can shift them with such heavy atoms.", "The remaining notes are on the crystal's structure and ground state.", "Without spin–orbit coupling, the gap in r²SCAN+rVV10 of a halide of Tl or Pb is typically about 10% too narrow.", "With spin–orbit coupling a gap in r²SCAN+rVV10 is usually too narrow, so it needn't be nearer the real one than the gap without."], "caution": "Some of these results are doubtful; see the notes after them.", "structure": {"cell": {"a": 8.251, "c": 14.375}, "sites": [["Tl", "4a", 0, 0, 0.25], ["Tl", "8h", 0.1561, 0.6561, 0], ["Zn", "4b", 0, 0.5, 0.25], ["Cl", "4c", 0, 0, 0], ["Cl", "16l", 0.1542, 0.6542, 0.3451]], "relaxed_in": "r²SCAN+rVV10", "starting_structure": "a calculated one from the Alexandria database"}, "values": {"has_imaginary_modes": true, "most_imaginary_frequency_cm-1": -29, "most_imaginary_at": "q = (0, 0, 1)", "highest_frequency_cm-1": 313, "optical_frequencies_at_gamma_cm-1": [-21, 13, 28, 30, 30, 36, 36, 37, 37, 38, 38, 42, 49, 54, 56, 58, 58, 60, 62, 63, 68, 68, 71, 71, 75, 83, 98, 99, 99, 99, 106, 108, 108, 113, 113, 121, 127, 135, 135, 147, 151, 151, 153, 280, 280, 282, 282, 288, 289, 293, 293], "highest_longitudinal_frequency_at_gamma_cm-1": 313, "frequencies_at_zone_boundary_cm-1": {"q = (0, 0, 1)": [-29, 26, 26, 27, 28, 31, 31, 36, 36, 42, 42, 42, 42, 42, 43, 48, 53, 60, 64, 66, 66, 68, 68, 73, 73, 74, 81, 84, 86, 88, 88, 89, 100, 111, 112, 112, 112, 112, 117, 134, 134, 136, 143, 152, 152, 158, 279, 279, 284, 284, 290, 292, 293, 312], "q = (1/2, 1/2, 0)": [-21, 16, 18, 26, 28, 33, 34, 34, 34, 36, 40, 40, 42, 44, 55, 56, 56, 56, 57, 58, 63, 66, 69, 71, 74, 75, 75, 82, 83, 83, 88, 91, 106, 108, 110, 112, 112, 112, 117, 120, 133, 140, 150, 153, 162, 164, 278, 282, 282, 287, 289, 289, 293, 301], "q = (1/2, 0, 1/2)": [-7, -7, 25, 25, 27, 27, 34, 34, 37, 37, 39, 39, 41, 41, 50, 50, 55, 55, 59, 59, 67, 67, 70, 70, 73, 73, 76, 76, 83, 83, 95, 95, 103, 103, 115, 115, 117, 117, 130, 130, 138, 138, 150, 150, 152, 152, 280, 280, 285, 285, 291, 291, 297, 297]}, "dispersion_cm-1": {"(ζ, 0, 0)": {"ζ = 0": [-21, 0, 0, 0, 13, 28, 30, 30, 36, 36, 37, 37, 38, 39, 42, 49, 54, 56, 59, 60, 62, 63, 68, 68, 68, 71, 75, 83, 86, 98, 99, 99, 99, 106, 108, 113, 113, 121, 127, 135, 135, 147, 148, 151, 153, 154, 280, 280, 282, 288, 289, 293, 293, 298], "ζ = 1/2*": [-22, 15, 24, 29, 30, 31, 34, 34, 36, 38, 38, 41, 42, 42, 43, 45, 54, 55, 56, 61, 66, 68, 68, 73, 74, 74, 76, 79, 80, 86, 94, 96, 98, 106, 114, 115, 116, 117, 128, 133, 137, 139, 150, 150, 152, 152, 280, 281, 284, 286, 289, 293, 293, 298], "ζ = 1": [-29, 26, 26, 27, 28, 31, 31, 36, 36, 42, 42, 42, 42, 42, 43, 48, 53, 60, 64, 66, 66, 68, 68, 73, 73, 74, 81, 84, 86, 88, 88, 89, 100, 111, 112, 112, 112, 112, 117, 134, 134, 136, 143, 152, 152, 158, 279, 279, 284, 284, 290, 292, 293, 312]}, "(ζ, ζ, 0)": {"ζ = 0": [-21, 0, 0, 0, 13, 28, 30, 30, 36, 36, 37, 37, 38, 39, 42, 49, 54, 56, 59, 60, 62, 63, 68, 68, 68, 71, 75, 83, 86, 98, 99, 99, 99, 106, 108, 113, 113, 121, 127, 135, 135, 147, 148, 151, 153, 154, 280, 280, 282, 288, 289, 293, 293, 298], "ζ = 1/4*": [-20, 15, 19, 24, 25, 29, 32, 34, 35, 36, 36, 39, 41, 42, 43, 46, 54, 56, 57, 59, 61, 65, 71, 72, 72, 75, 77, 77, 84, 90, 91, 97, 98, 110, 113, 114, 115, 117, 117, 135, 137, 138, 145, 150, 158, 162, 280, 281, 282, 287, 289, 291, 293, 299], "ζ = 1/2": [-21, 16, 18, 26, 28, 33, 34, 34, 34, 36, 40, 40, 42, 44, 55, 56, 56, 56, 57, 58, 63, 66, 69, 71, 74, 75, 75, 82, 83, 83, 88, 91, 106, 108, 110, 112, 112, 112, 117, 120, 133, 140, 150, 153, 162, 164, 278, 282, 282, 287, 289, 289, 293, 301]}, "(0, 0, ζ)": {"ζ = 0": [0, 0, 0, 13, 21, 28, 30, 30, 36, 36, 37, 37, 38, 38, 42, 49, 54, 56, 59, 59, 60, 62, 68, 68, 70, 71, 71, 75, 98, 99, 99, 99, 104, 106, 108, 108, 113, 113, 127, 135, 135, 144, 147, 151, 151, 153, 280, 280, 282, 282, 288, 289, 293, 313], "ζ = 1/2*": [-15, 18, 18, 22, 28, 33, 33, 33, 36, 36, 37, 37, 41, 41, 42, 46, 54, 56, 61, 62, 62, 68, 68, 72, 72, 72, 75, 76, 94, 94, 94, 97, 100, 109, 110, 110, 113, 113, 123, 135, 135, 139, 145, 151, 151, 156, 279, 279, 283, 283, 289, 290, 293, 313], "ζ = 1": [-29, 26, 26, 27, 28, 31, 31, 36, 36, 42, 42, 42, 42, 42, 43, 48, 53, 60, 64, 66, 66, 68, 68, 73, 73, 74, 81, 84, 86, 88, 88, 89, 100, 111, 112, 112, 112, 112, 117, 134, 134, 136, 143, 152, 152, 158, 279, 279, 284, 284, 290, 292, 293, 312]}}, "density_of_states": {"bin_width_cm-1": 20, "percent_of_modes": [2, 17, 14, 16, 9, 11, 6, 7, 1, 0, 0, 0, 0, 2, 11, 1], "percent_imaginary": 2.0}, "mean_frequency_cm-1": null, "zero_point_energy_meV_per_atom": null, "vibrational_entropy_J_per_K_mol_atoms": null, "isochoric_heat_capacity_J_per_K_mol_atoms": null}, "ground_state": {"method": "r²SCAN+rVV10", "program": "our DFT code", "energy_above_hull_meV_per_atom": 0, "magnetic_order": "none"}, "notes_on_the_results": {"notes": ["There are imaginary modes at 4 of the 4 wavevectors that were calculated. The lowest calculated mode is 29i cm⁻¹ at the zone-boundary point q = (0, 0, 1). It has 64% of its kinetic energy on Tl and 36% on Cl, and moves the atoms mostly along c. Cl moves furthest. So the crystal would distort at 0 K, unless zero-point motion prevents it. Heat can make such a structure stable, which harmonic phonons can't show.", "The sums over the modes don't count as values, since they need every mode to be real. With every imaginary mode, which is 2.0% of all, taken as a real one of the same size, the sums over the zone give a mean frequency of 107 cm⁻¹, a zero-point energy of 20.0 meV per atom, and at 298 K an entropy of 49.2 and a heat capacity of 24.1 J/(K·mol of atoms). The lowest gap in the spectrum runs from 164 to 278 cm⁻¹."]}, "run_times": {"this_property": ["Our DFT code, r²SCAN+rVV10 single point (18 atoms, 32 k-points): 38 s on 4 vCPUs (AMD EPYC).", "Our DFT code, r²SCAN+rVV10 single point, 41 runs: from 11 s to 52 s (both of those: 36 atoms, 16 k-points) on 16 vCPUs, summing to 17 min.", "Our DFT code, r²SCAN DFPT permittivity and Born charges with their ground state (18 atoms, 3×3×3 k-mesh, further k-points of its own for the field's response): 24 s on 16 vCPUs (Intel Xeon).", "phonopy, phonon spectrum and thermal properties from given force constants (18 atoms): 4 s on 4 vCPUs (AMD EPYC).", "phonopy, phonon density of states from given force constants (18 atoms): 3 s on 4 vCPUs (AMD EPYC).", "phonopy, phonon dispersion from given force constants (18 atoms): 2 s on 4 vCPUs (AMD EPYC).", "Together these used 4.8 vCPU-hours."]}}